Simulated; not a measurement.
{"formula": "CdGaAlSe4", "space_group": "I-4", "property": "refractive index and optical absorption", "method": {"name": "r²SCAN+rVV10 by independent particles, moved to HSE06's gap, without excitons, local fields, phonons or spin–orbit coupling", "program": "dft", "known_error": "In our tests on 54 crystals with direct gaps over 1.2 eV, it missed the refractive index measured below the gap by 3% on average, while Abbe numbers were about a quarter too high, and absorption near the edge was often only half the measured."}, "notes": ["The onsets share the error of HSE06's gap. In our tests on 150 semiconductors to which it gave 1 to 4 eV, HSE06 missed the measured gap by 0.3 eV on average, and was up to about 1 eV too narrow in ionic ones.", "The remaining notes are on the crystal's structure and ground state.", "The gap in r²SCAN+rVV10 is typically 20 to 30% too narrow, by our tests."], "caution": "Some of these results are doubtful; see the notes after them.", "values": {"refractive_index_at_long_wavelengths": 2.48, "electronic_permittivity": 6.13, "refractive_index_at_589_nm": 2.64, "refractive_index_at_589_nm_by_polarisation": {"across c": 2.65, "along c": 2.64}, "birefringence_at_long_wavelengths": 0.004, "birefringence_at_589_nm": 0.004, "abbe_number": null, "onset_of_direct_absorption_at_1_per_μm_eV": 2.71, "onset_above_band_gap_eV": 0.04, "onset_of_direct_absorption_at_10_per_μm_eV": 3.58, "direct_absorption_at_589_nm_per_μm": 0, "efficiency_of_an_ideal_solar_cell_0.5_μm_thick_by_direct_absorption_percent": 8.3}, "structure": {"cell": {"a": 5.775, "c": 10.701}, "sites": [["Cd", "2a", 0, 0, 0], ["Ga", "2b", 0, 0, 0.5], ["Al", "2c", 0, 0.5, 0.25], ["Se", "8g", 0.2275, 0.2373, 0.6393]], "relaxed_in": "r²SCAN+rVV10", "starting_structure": "a calculated one, made by putting other elements into a structure from the Materials Project or the Crystallography Open Database and relaxing it with the learned potential PET-OMat"}, "ground_state": {"method": "r²SCAN+rVV10", "program": "dft", "energy_above_hull_meV_per_atom": 1, "magnetic_order": "none"}, "notes_on_the_results": {"notes": ["Every transition is moved up by 0.48 eV, which makes the least direct gap 2.67 eV, as in HSE06. That is also its band gap.", "The transition across r²SCAN+rVV10's least direct gap, at Γ, is allowed: its Kane energy 2|p|²/m is 7.23 eV, as a mean over polarisations (11 across c and 0.00 along c). That is summed over the 2 transitions within about 0.03 eV of the lowest.", "Some polarisation reaches 1 per μm at 2.69 eV, and at 2.87 eV all of them do, a spread of 0.18 eV. By axis, it is first reached at 2.69 eV across c and 2.87 eV along c.", "Up to 10 eV, the mean ε₂, smoothed by 0.1 eV, has a peak of 10 at 6.2 eV.", "The mean index rises by 0.1655 from 656 to 486 nm, for an Abbe number of 9.9, which doesn't count, since the crystal absorbs at or near those wavelengths.", "Sunlight (AM1.5G) offers 4.3 mA/cm² above the band gap of 2.67 eV, of which a film 500 nm thick on a mirror, with no reflection at its front, absorbs 3.8. With only the radiative loss of a perfect absorber with that gap, a film's efficiency would be 8.3%.", "Spin–orbit coupling, which is left out, narrows the least direct gap by 0.15 eV, and may move the onsets by as much."]}, "run_times": {"this_property": ["HSE06 single point (7 atoms, 4×4×4 k-mesh): 11 s on 16 vCPUs (AMD EPYC).", "r²SCAN+rVV10 single point with independent-particle optics (7 atoms, 5×5×5 k-mesh, 83 bands, k·p interpolation between the k-points): 59 s on 4 vCPUs (Intel Xeon).", "r²SCAN+rVV10 single point with independent-particle optics (7 atoms, 5×5×5 k-mesh, 1 k-point for the optics, 13 empty bands): 38 s on 4 vCPUs (Intel Xeon).", "Together these used 9.4 vCPU-minutes."]}}